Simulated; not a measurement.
{"reaction": "[La(NH₂OH)(H₂O)₇]³⁺ ⇌ [La(NH₂OH)(OH)(H₂O)₆]²⁺ + H⁺", "what": "Loss of a proton from La(III) with 1 × hydroxylamine, at a net charge of +3", "ligand": {"name": "hydroxylamine", "as_a_neutral_molecule": "NH₂OH", "SMILES_without_its_movable_protons,_and_with_its_donors_numbered": "[NH2:1][O-:2]"}, "about": "An equilibrium in water at 25 °C and infinite dilution, of the sort that decides what wet etches, cleans and polishes dissolve and keep in solution. A complex here has one central atom, and is given in its lowest form found, with whatever number of bound waters that has. Ions and ligands are crossed to fill series, so many of these species would really precipitate, polymerise or react further, or form too slowly to be seen, and none of that is considered.", "series": ["Loss of a proton from M(III) with 1 × hydroxylamine, at a net charge of +3", "Loss of a proton from La(III) with 1 × L, at a net charge of +3", "Loss of a proton from La(III) with n × hydroxylamine, at a net charge of +3", "Loss of a proton from La(III) with 1 × hydroxylamine, at a net charge of q"], "method": {"solvent": "There are two models of the water, both inside a continuum. The fuller one gives each solute 12 explicit outer waters, beyond any that are bound to its centre. The other has no outer waters. The continuum has no hydrogen bonds, and hydrates small or highly charged ions too weakly, so without outer waters a reaction that neutralises charge is often too favourable by many powers of ten.", "structures": "The learned potential OrbMol-v2, with a cheap continuum and corrections from DFT, searched the number of bound waters, the donors, the protons' places, the shape and the conformation. The lowest forms were then relaxed in B3LYP-D4 by PySCF, in C-PCM water with SMD's radii, with def2-SVP on H to F, def2-TZVP on heavier atoms (less the main groups' f functions), and diffuse functions on N, chalcogens and halogens. They were ranked by their free energy in ωB97M-V, the main method, less 8 kJ/mol for each bound water, which is our estimate of its gain from outer waters. The lowest was given outer waters, as were any close second and any likely form with one or two more bound waters, which may last only among outer ones. The lowest of those was then taken, by that method and the potential's vibrations, or by DFT's own where those were in doubt. It's used in every method. The model with no outer waters uses the form from which that cluster was begun, which needn't be its own lowest. Except under its clusters, a species is described below as it is with no outer waters.", "outer_waters": "The learned potential searched about 250 arrangements of the outer waters on that form, and B3LYP-D4 relaxed the whole of the likeliest cluster in which the solute keeps its protons and ligands. Its vibrations are from one-sided differences of DFT's forces, less the potential's estimate of their anharmonic error. A solute X has the chemical potential of X(H₂O)₁₂, less that of (H₂O)₁₂ at a twelfth of the liquid's concentration. One minimum so stands for the liquid's many arrangements. Bound waters may come off as it relaxes, which leaves more than 12 outer ones, and those further ones are subtracted at water's own chemical potential. The solute's conformation isn't searched again among the waters, so it may keep an inner hydrogen bond that they would really open. A free ligand, or an ion with only water's ligands, usually has the mean of two or three independent searches. Any CCSD(T) value with outer waters is ωB97M-V's, plus what CCSD(T) changes in the reaction without them, in which each proton is for this counted as H₃O⁺ less H₂O. There is none if a species has another form among the waters.", "free_energies": "All methods share the terms for nuclear motion: a rigid rotor with B3LYP-D4's unscaled harmonic vibrations, from differences of its forces, with Grimme's free-rotor entropy for modes under about 100 cm⁻¹. Small imaginary wavenumbers, which waters' nearly free turns often give, count as real. The terms include the spin's multiplicity and the symmetry number, which for a complex and its clusters is that of its donors on the nearest ideal polyhedron, halved if it's chiral and its ligand isn't. A linear complex has the whole molecule's, if that is larger. Other forms, conformers and orbital degeneracy aren't counted. Solutes are at 1 mol/L, and water is the pure liquid.", "stand_ins": "So it searched again, with a closed-shell element standing in for the centre, for the forms and outer waters of [La(NH₂OH)(H₂O)₇]³⁺, and for the forms and outer waters of [La(NH₂OH)(OH)(H₂O)₆]²⁺. DFT relaxed both results with the real element, and the second was taken if it was clearly lower or a new form.", "energies": "Final energies are single points by PySCF, in the def2-TZVPD basis with density fitting, in SMD's continuum of water at 25 °C, with SMD18's radii for Br and I and at least 2 Å for each metal. Elements past Kr have def2's scalar-relativistic core potentials, and there is no other relativity, no spin–orbit coupling and no counterpoise correction. The second continuum is C-PCM, with 1.2 times the van der Waals radii (1.32 Å for H, and at least 2.4 Å for metals) and no surface tensions. The values in a vacuum are on the same structures. There most ions with two or more negative charges don't bind their last electrons, which only the basis holds in.", "water": "With outer waters, a water molecule's chemical potential is the step from (H₂O)₁₂ to (H₂O)₁₃, by the means of about 16 searches of each. Without them, it's that of one molecule in the continuum, at 55.34 mol/L.", "protons": "With outer waters, the proton's chemical potential is calculated, as the step from (H₂O)₁₂ to H⁺(H₂O)₁₂. Without them it isn't calculated: its hydration free energy is −1112.5 kJ/mol, which Tissandier and colleagues derived from measurements (as given by Kelly, Cramer and Truhlar, J. Phys. Chem. B 111, 408).", "properties": "Charges, spins and Wiberg's bond orders are of ωB97M-V's orbitals in SMD, in intrinsic atomic orbitals that are built on the free atoms' Hartree–Fock orbitals. The frontier levels are that calculation's too, where the lowest empty one is often a diffuse state, and the dipole is about the centre of mass.", "tests": "Of 464 species that were searched again with twice the starts, 13 came out over 14 kJ/mol lower with outer waters, which is 2.5 powers of ten in a constant, and 13 as much higher. The largest fall was 25 kJ/mol. Of 925 searches of outer waters on ions that had several, 1 ended over 25 kJ/mol above their middle one, or the lower of two. Such a stray is left out, but wouldn't be noticed in a complex with a ligand, which nearly always has only one. In 189 reactions with no outer waters, ωB97M-V/def2-QZVPPD was 2.9 kJ/mol from the main method on average (4.2% of their free energies' mean size). In 189 reactions with no outer waters, ωB97M-V by Psi4 was 0.9 kJ/mol from the main method on average (1.3% of their free energies' mean size).", "runs": "The runs below include those on rival forms, whose warnings needn't apply to the forms that are used."}, "results": [{"model": "with 12 outer waters", "equation": "[La(NH₂OH)(H₂O)₇]³⁺ ⇌ [La(NH₂OH)(OH)(H₂O)₆]²⁺ + H⁺", "known_error": "Against 183 pKa values of complexes and oxoacids that were measured, or follow from measured constants, ωB97M-V's values with 12 outer waters were 1.6 powers of ten off on average (26% of their mean size), with a mean error of −0.3. The other methods' average misses were: PBE0-D3(BJ) 2.2, r²SCAN-D4 2.6, CCSD(T) 2.1 (on 81). Between like-charged cases that differ only in the ion or the ligand, the 1548 changes were off by 55% of their measured mean size, and 90% of the 1221 of a power of ten or more had the right sign. Within one oxidation state, the 563 changes were off by 80% of their measured mean size, and 85% of the 362 of a power of ten or more had the right sign. The check of ωB97M-V, whose marks were 2 powers of ten, 50% and 85%, was missed. For the 15 with this case's charges, the mean error was −0.6, with a standard deviation of 1.4. Too few have this ion or this ligand to give an error for those.", "scatter": "Independent searches of one solute's outer waters scatter by about 6 kJ/mol, which here is a standard deviation of about 1.4 in the value.", "pKa": {"ωB97M-V": 10.0, "PBE0-D3(BJ)": 7.8, "r²SCAN-D4": 7.0}, "agreement": "The 3 methods agree in sign, and span 3.0, or 30% of ωB97M-V's value. They share the structures and the model of the water, whose errors aren't in that spread."}, {"model": "with no outer waters", "equation": "[La(NH₂OH)(H₂O)₇]³⁺ ⇌ [La(NH₂OH)(OH)(H₂O)₆]²⁺ + H⁺", "known_error": "Against 184 pKa values of complexes and oxoacids that were measured, or follow from measured constants, ωB97M-V's values with no outer waters were 3.7 powers of ten off on average (61% of their mean size), with a mean error of −1.6. The other methods' average misses were: PBE0-D3(BJ) 3.7, r²SCAN-D4 3.6, LC-ωPBE-D3(BJ) 3.8, CCSD(T) 4.3 (on 98). Between like-charged cases that differ only in the ion or the ligand, the 1583 changes were off by 91% of their measured mean size, and 87% of the 1256 of a power of ten or more had the right sign. Within one oxidation state, the 564 changes were off by 118% of their measured mean size, and 85% of the 363 of a power of ten or more had the right sign. The check of ωB97M-V, whose marks were 2 powers of ten, 50% and 85%, was missed. For the 15 with this case's charges, the mean error was −6.8, with a standard deviation of 3.8. Too few have this ion or this ligand to give an error for those.", "pKa": {"ωB97M-V": 7.1, "PBE0-D3(BJ)": 9.4, "r²SCAN-D4": 8.1, "LC-ωPBE-D3(BJ)": 9.9}, "agreement": "The 4 methods agree in sign, and span 2.8, or 39% of ωB97M-V's value. They share the structures and the model of the water, whose errors aren't in that spread.", "in_another_continuum": {"ωB97M-V in C-PCM": 3.0}}], "free_energy's_parts_kJ_per_mol": {"ωB97M-V energy in a vacuum": 386.4, "ωB97M-V SMD solvation": 820.9, "the protons' cited hydration": -1112.5, "B3LYP-D4 nuclear motion, with spin and symmetry": -54.3, "total with no outer waters": 40.5, "ωB97M-V change to the model with outer waters": 16.5, "total with 12 outer waters": 57.0}, "species": [{"species": "[La(NH₂OH)(H₂O)₇]³⁺", "spin": "singlet", "coordination_number": 8, "shape": "dodecahedral", "bonds_to_the_centre": [{"donor": "O on N of NH₂OH", "B3LYP-D4_lengths_Å": [2.462], "ωB97M-V_bond_orders": [0.45]}, {"donor": "H₂O", "B3LYP-D4_lengths_Å": [2.622, 2.628, 2.631, 2.638, 2.645, 2.67, 2.693], "ωB97M-V_bond_orders": [0.26, 0.26, 0.26, 0.26, 0.25, 0.24, 0.23]}], "ωB97M-V_charges_e": {"La": 1.76, "NH₂OH": 0.22, "H₂O, on average": 0.14}, "the_ligands'_movable_protons_are_on": {"amine N": 1}, "most_positive_proton": {"on": "O", "ωB97M-V_charge_e": 0.43, "B3LYP-D4_bond_length_Å": 0.97}, "ωB97M-V_levels_eV": {"highest filled": -10.58, "lowest empty": 0.21}, "ωB97M-V_dipole_D": 8.93, "ωB97M-V_SMD_solvation_energy_kJ_per_mol": -1787.2, "B3LYP-D4_zero_point_energy_kJ_per_mol": 546.5, "symmetry_number": 1, "searched": {"relaxations by the learned potential": 1056, "constitutions ranked by DFT": 147, "forms that DFT began to relax": 32}, "other_forms": [{"form": "[La(NH₂OH)(H₂O)₈]³⁺", "spin": "singlet", "shape": "capped square antiprismatic", "donors": {"O on NH of NH₂OH": 1, "H₂O": 8}, "the_ligands'_movable_protons_are_on": {"O on N, bound to the centre": 1}, "free_energy_above_it_with_no_outer_waters_kJ_per_mol": {"ωB97M-V": -1.5, "PBE0-D3(BJ)": 5.3, "r²SCAN-D4": -0.4, "LC-ωPBE-D3(BJ)": 6.2}}, {"form": "[La(NH₂OH)(H₂O)₇]³⁺", "spin": "singlet", "shape": "square antiprismatic", "donors": {"amine N of NH₂OH": 1, "H₂O": 7}, "the_ligands'_movable_protons_are_on": {"O on N": 1}, "free_energy_above_it_with_no_outer_waters_kJ_per_mol": {"ωB97M-V": 9.3, "PBE0-D3(BJ)": 12.3, "r²SCAN-D4": 13.9, "LC-ωPBE-D3(BJ)": 11.8}}], "B3LYP-D4_harmonic_wavenumbers_cm⁻¹": "56i 20 39 58 63 69 79 83 87 90 95 97 98 103 109 114 123 136 145 165 170 191 212 220 231 236 239 243 251 251 257 264 266 268 277 277 298 317 356 365 374 375 377 379 435 1069 1195 1205 1520 1565 1565 1565 1567 1567 1569 1575 1586 1604 3244 3393 3440 3756 3758 3759 3760 3760 3760 3762 3834 3836 3838 3838 3838 3839 3842", "B3LYP-D4_atoms_Å": "La 0.000 0.000 0.000; N -3.229 -0.097 -1.218; O -2.062 -0.824 -1.064; H -3.063 0.903 -0.980; H -3.980 -0.452 -0.606; O 2.575 -0.554 0.435; O -1.280 0.405 2.262; O -0.004 -2.223 1.419; O 1.026 1.194 -2.097; O -1.661 2.090 -0.357; O 0.680 -1.979 -1.618; O 1.168 2.104 1.057; H -3.575 -0.144 -2.188; H 2.842 -1.481 0.328; H 3.221 -0.045 -0.079; H -2.014 -0.198 2.467; H -1.622 1.295 2.442; H 0.245 -2.170 2.356; H 0.512 -2.960 1.057; H 0.993 2.163 -2.136; H 0.752 0.892 -2.977; H -1.904 2.591 0.438; H -1.400 2.756 -1.013; H 1.553 -1.924 -2.037; H 0.058 -2.151 -2.344; H 0.872 2.986 0.780; H 2.137 2.139 1.036", "forms_compared_with_outer_waters": {"about": "Each is from its own search, and as DFT left it. Their free energies are by ωB97M-V and the learned potential's vibrations, and are unsure by about 10 kJ/mol. ", "forms": [{"form": "[La(NH₂OH)(H₂O)₇]³⁺", "spin": "singlet", "shape": "dodecahedral", "donors": {"O on N of NH₂OH": 1, "H₂O": 7}, "the_ligands'_movable_protons_are_on": {"amine N": 1}, "free_energy_kJ_per_mol": 0}, {"form": "[La(NH₂OH)(H₂O)₈]³⁺", "spin": "singlet", "shape": "tricapped trigonal prismatic", "donors": {"O on NH of NH₂OH": 1, "H₂O": 8}, "the_ligands'_movable_protons_are_on": {"O on N, bound to the centre": 1}, "free_energy_kJ_per_mol": 22}]}, "its_clusters_with_outer_waters": [{"hydrogen_bonds_given_to_the_outer_waters": 13, "hydrogen_bonds_taken_from_them": 3, "ωB97M-V_charge_on_them_e": 0.63, "B3LYP-D4_bonds_to_the_centre_Å": {"O on N of NH₂OH": [2.591], "H₂O": [2.598, 2.608, 2.61, 2.613, 2.652, 2.671, 2.678]}, "ωB97M-V_chemical_potential_less_that_with_no_outer_waters_kJ_per_mol": -27.9}], "the_first_cluster's_B3LYP-D4_atoms_Å": "La 0.000 0.000 0.000; N -3.236 0.152 -1.256; O -2.389 -0.769 -0.645; H -2.976 1.107 -0.922; H -4.221 -0.038 -1.024; O 2.510 -0.589 0.402; O -0.242 0.689 2.509; O -0.345 -2.126 1.592; O -0.109 0.844 -2.512; O -1.737 2.028 0.073; O 0.488 -2.151 -1.372; O 1.379 2.211 0.097; H -3.115 0.107 -2.287; H 2.884 -1.467 0.141; H 3.071 0.071 -0.062; H -0.259 -0.064 3.119; H -1.077 1.199 2.680; H -1.320 -2.159 1.747; H -0.134 -2.940 1.110; H -0.276 1.781 -2.763; H -0.760 0.322 -3.044; H -2.086 2.153 0.990; H -1.336 2.885 -0.200; H 1.226 -2.223 -2.021; H -0.308 -2.541 -1.796; H 0.918 3.010 -0.243; H 2.239 2.139 -0.373; O -0.301 4.185 -0.819; H -0.381 5.126 -0.606; H -0.384 4.102 -1.798; O 3.597 -2.935 -0.509; H 3.417 -2.750 -1.459; H 4.563 -2.939 -0.427; O 2.701 -2.214 -3.012; H 2.710 -2.723 -3.836; H 2.694 -1.258 -3.270; O -4.378 0.104 3.128; H -3.976 -0.633 2.603; H -5.250 0.252 2.733; O -2.002 -2.799 -2.309; H -2.549 -3.588 -2.187; H -2.275 -2.141 -1.609; O -3.088 -1.829 1.672; H -2.945 -1.428 0.765; H -3.608 -2.634 1.528; O -2.545 2.060 2.656; H -3.273 1.419 2.859; H -2.648 2.826 3.268; O -2.080 -0.521 -3.824; H -2.082 -1.470 -3.564; H -2.219 -0.494 -4.782; O 2.459 0.462 -3.390; H 1.511 0.605 -3.137; H 2.568 0.868 -4.263; O -0.534 3.436 -3.420; H 0.127 3.712 -4.075; H -1.392 3.574 -3.852; O 3.678 1.403 -1.145; H 3.378 1.125 -2.046; H 4.570 1.766 -1.243; O -2.832 4.189 4.383; H -2.073 4.292 4.978; H -2.911 5.048 3.939"}, {"species": "[La(NH₂OH)(OH)(H₂O)₆]²⁺", "spin": "singlet", "coordination_number": 8, "shape": "square antiprismatic", "bonds_to_the_centre": [{"donor": "amine N of NH₂OH", "B3LYP-D4_lengths_Å": [2.784], "ωB97M-V_bond_orders": [0.25]}, {"donor": "OH", "B3LYP-D4_lengths_Å": [2.41], "ωB97M-V_bond_orders": [0.5]}, {"donor": "H₂O", "B3LYP-D4_lengths_Å": [2.647, 2.652, 2.652, 2.654, 2.657, 2.66], "ωB97M-V_bond_orders": [0.25, 0.25, 0.24, 0.25, 0.24, 0.24]}], "ωB97M-V_charges_e": {"La": 1.72, "NH₂OH": 0.02, "H₂O, on average": 0.14, "OH": -0.57}, "the_ligands'_movable_protons_are_on": {"O on N": 1}, "most_positive_proton": {"on": "O", "ωB97M-V_charge_e": 0.427, "B3LYP-D4_bond_length_Å": 0.97}, "ωB97M-V_levels_eV": {"highest filled": -10.019, "lowest empty": 0.284}, "ωB97M-V_dipole_D": 11.04, "ωB97M-V_SMD_solvation_energy_kJ_per_mol": -966.3, "B3LYP-D4_zero_point_energy_kJ_per_mol": 509.5, "symmetry_number": 0.5, "searched": {"relaxations by the learned potential": 352, "constitutions ranked by DFT": 61, "forms that DFT began to relax": 18}, "other_forms": [{"form": "[La(NH₂O)(H₂O)₇]²⁺", "spin": "singlet", "shape": "capped square antiprismatic", "donors": {"amine N of NH₂O": 1, "O on N of NH₂O": 1, "H₂O": 7}, "free_energy_above_it_with_no_outer_waters_kJ_per_mol": {"ωB97M-V": -3.6, "PBE0-D3(BJ)": -2.0, "r²SCAN-D4": -6.0, "LC-ωPBE-D3(BJ)": -0.4}}, {"form": "[La(NH₂O)(H₂O)₆]²⁺", "spin": "singlet", "shape": "dodecahedral", "donors": {"amine N of NH₂O": 1, "O on N of NH₂O": 1, "H₂O": 6}, "free_energy_above_it_with_no_outer_waters_kJ_per_mol": {"ωB97M-V": -4.2, "PBE0-D3(BJ)": -4.4, "r²SCAN-D4": -3.3, "LC-ωPBE-D3(BJ)": -4.8}}], "B3LYP-D4_harmonic_wavenumbers_cm⁻¹": "40i 40 45 56 63 69 78 79 86 89 90 96 100 104 108 118 127 129 149 157 206 212 215 221 229 240 240 251 258 266 274 287 292 294 338 341 350 359 366 367 372 398 401 427 949 981 1162 1309 1566 1567 1567 1567 1571 1571 1575 1635 2773 3447 3523 3756 3758 3759 3760 3760 3761 3812 3833 3837 3838 3839 3839 3839", "B3LYP-D4_atoms_Å": "La 0.000 0.000 0.000; N 0.178 -2.774 -0.157; O -0.956 -3.360 0.479; H 0.200 -3.140 -1.114; H 1.006 -3.156 0.311; O -0.711 2.024 1.573; O 1.607 -0.670 -2.008; O 2.286 1.229 0.546; O 0.907 -0.810 2.352; O -0.092 2.136 -1.569; O -1.951 -1.043 0.955; O -1.579 -0.632 -2.037; H 1.863 -0.952 2.439; H -2.124 -0.866 1.891; H 2.055 0.068 -2.450; H -0.338 2.975 -1.149; H -1.657 2.239 1.550; H 2.422 1.526 1.460; H -2.228 -1.327 -1.842; H 0.496 -1.614 2.709; H -1.483 -2.534 0.758; H 1.232 -1.206 -2.725; H -1.159 -0.903 -2.869; H -0.669 2.063 -2.346; H 2.481 2.005 -0.002; H -0.513 1.877 2.512", "forms_compared_with_outer_waters": {"about": "Each is from its own search, and as DFT left it. Their free energies are by ωB97M-V and the learned potential's vibrations, and are unsure by about 10 kJ/mol. ", "forms": [{"form": "[La(NH₂OH)(OH)(H₂O)₆]²⁺", "spin": "singlet", "shape": "square antiprismatic", "donors": {"amine N of NH₂OH": 1, "H₂O": 6, "OH": 1}, "the_ligands'_movable_protons_are_on": {"O on N": 1}, "free_energy_kJ_per_mol": 0}, {"form": "[La(NH₂O)(H₂O)₆]²⁺", "spin": "singlet", "shape": "dodecahedral", "donors": {"amine N of NH₂O": 1, "O on N of NH₂O": 1, "H₂O": 6}, "free_energy_kJ_per_mol": 14}]}, "its_clusters_with_outer_waters": [{"hydrogen_bonds_given_to_the_outer_waters": 11, "hydrogen_bonds_taken_from_them": 7, "ωB97M-V_charge_on_them_e": 0.28, "B3LYP-D4_bonds_to_the_centre_Å": {"amine N of NH₂OH": [2.8], "OH": [2.486], "H₂O": [2.621, 2.622, 2.64, 2.651, 2.675, 2.693]}, "ωB97M-V_chemical_potential_less_that_with_no_outer_waters_kJ_per_mol": -18.5}], "the_first_cluster's_B3LYP-D4_atoms_Å": "La 0.000 0.000 0.000; N 0.851 -2.668 0.033; O -0.041 -3.452 0.832; H 0.876 -3.107 -0.893; H 1.785 -2.796 0.434; O -1.643 1.740 1.140; O 2.032 -0.497 -1.609; O 1.875 1.765 0.490; O 1.108 -0.364 2.408; O -0.326 1.970 -1.807; O -1.549 -1.504 1.232; O -1.133 -1.132 -2.076; H 2.027 -0.055 2.430; H -1.564 -1.283 2.175; H 2.302 0.359 -2.007; H -0.650 2.792 -1.365; H -2.600 1.485 1.048; H 1.651 2.497 1.117; H -1.830 -1.837 -1.967; H 1.119 -1.284 2.789; H -0.769 -2.741 1.074; H 1.767 -1.085 -2.353; H -0.435 -1.533 -2.651; H -0.989 1.743 -2.503; H 2.193 2.171 -0.339; H -1.424 1.731 2.100; O 2.331 2.180 -2.258; H 1.344 2.234 -2.298; H 2.673 2.738 -2.971; O -0.406 1.608 3.570; H 0.131 0.819 3.318; H -0.668 1.486 4.494; O 1.140 -2.919 3.291; H 0.681 -3.308 2.512; H 0.558 -3.099 4.045; O 0.706 -4.832 -2.899; H -0.002 -4.956 -2.219; H 1.501 -5.229 -2.512; O -1.284 -5.008 -1.002; H -0.860 -4.553 -0.230; H -1.553 -5.884 -0.684; O -1.271 4.035 -0.278; H -1.417 3.313 0.381; H -0.559 4.579 0.091; O -2.072 0.912 -3.630; H -3.009 1.089 -3.453; H -1.860 0.092 -3.119; O -3.991 -1.671 0.424; H -3.038 -1.641 0.795; H -4.512 -2.182 1.061; O -3.044 -3.001 -1.803; H -2.531 -3.780 -1.489; H -3.487 -2.632 -1.003; O -4.233 1.033 0.783; H -4.245 0.058 0.607; H -4.605 1.442 -0.013; O 0.940 -2.208 -3.478; H 0.995 -2.107 -4.440; H 0.902 -3.186 -3.300; O 1.177 3.565 2.427; H 0.573 2.971 2.931; H 0.618 4.300 2.131"}], "run_times": ["a search by a learned potential (OrbMol-v2, with a cheap continuum), with single points by B3LYP-D4 in C-PCM water in PySCF, 2 runs (3 to 33 atoms): 18 to 1,109 s each on 8 vCPUs (AMD EPYC, Intel Xeon).", "relaxation of the likeliest forms by B3LYP-D4 in C-PCM water, in PySCF, 4 runs (32 to 33 atoms): 590 to 1,672 s each on 16 vCPUs (AMD EPYC).", "a search by a learned potential (OrbMol-v2, with a cheap continuum), with single points and forces by B3LYP-D4 in C-PCM water in PySCF, 3 runs (32 to 33 atoms): 1,138 to 1,218 s each on 8 vCPUs (AMD EPYC).", "relaxation of the likeliest forms by B3LYP-D4 in C-PCM water, in PySCF, 4 runs (27 to 30 atoms): 171 to 1,516 s each on 8 vCPUs (AMD EPYC, Intel Xeon).", "a search by a learned potential (OrbMol-v2, with a cheap continuum and a closed-shell stand-in for the centre), with single points by B3LYP-D4 in C-PCM water in PySCF (33 atoms): 679 s on 8 vCPUs (AMD EPYC).", "a search by a learned potential (OrbMol-v2, with a cheap continuum and a closed-shell stand-in for the centre), with single points and forces by B3LYP-D4 in C-PCM water in PySCF, 3 runs (29 to 33 atoms): 1,012 to 1,861 s each on 8 vCPUs (AMD EPYC, Intel Xeon).", "relaxation of the likeliest forms by B3LYP-D4 in C-PCM water, in PySCF (3 atoms): 17 s on 4 vCPUs (AMD EPYC).", "vibrations by B3LYP-D4 in C-PCM water, in PySCF (3 atoms): 5 s on 4 vCPUs (AMD EPYC).", "def2-TZVPD single points in PySCF, in four functionals in SMD water, and in ωB97M-V also in C-PCM and a vacuum, 14 runs (3 to 30 atoms): 11 to 2,462 s each on 4 vCPUs (AMD EPYC, Intel Xeon).", "def2-TZVPD single points in PySCF, in four functionals in SMD water, and in ωB97M-V also in C-PCM and a vacuum (33 atoms): 692 s on 8 vCPUs (AMD EPYC).", "vibrations by B3LYP-D4 in C-PCM water, in PySCF, 6 runs (23 to 30 atoms): 563 to 1,208 s each on 16 vCPUs (AMD EPYC, Intel Xeon).", "a search of outer waters by a learned potential (OrbMol-v2, with a cheap continuum), 4 runs (62 to 66 atoms): 1,203 to 1,283 s each on 32 vCPUs (AMD EPYC).", "relaxation with outer waters by B3LYP-D4 in C-PCM water, in PySCF, 2 runs (66 atoms): 1,113 to 1,899 s each on 32 vCPUs (AMD EPYC, Intel Xeon).", "a search of outer waters by a learned potential (OrbMol-v2, with a cheap continuum), with a closed-shell stand-in for the centre, 4 runs (62 to 66 atoms): 1,272 to 1,911 s each on 32 vCPUs (AMD EPYC, Intel Xeon).", "def2-TZVPD single points in PySCF, in three functionals in SMD water, 4 runs (62 to 66 atoms): 830 to 1,028 s each on 32 vCPUs (AMD EPYC, Intel Xeon).", "relaxation with outer waters by B3LYP-D4 in C-PCM water, in PySCF, 6 runs (62 to 63 atoms): 1,139 to 1,694 s each on 16 vCPUs (AMD EPYC, Intel Xeon).", "vibrations with outer waters by B3LYP-D4 in C-PCM water, in PySCF, 6 runs (62 to 63 atoms): 1,975 to 2,925 s each on 32 vCPUs (AMD EPYC)."]}